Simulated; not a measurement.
{"formula": "V6NiGa", "space_group": "Pm-3", "property": "magnetocrystalline anisotropy and orbital moments", "method": {"name": "r²SCAN with spin–orbit coupling, by second variation with a local stand-in for r²SCAN's exchange–correlation kernel in the spins' response", "program": "dft", "known_error": "We haven't tested its orbital moments against measurements."}, "notes": ["Orbital moments are means over a site's atoms, within atomic spheres, in second variation, and positive where parallel to the atom's spin.", "The finest k-mesh has 432 points, with 68 empty bands and a smearing of 0.1 eV."], "caution": "The crystal's structure or ground state is in some doubt; see the notes after the results.", "structure": {"cell": {"a": 4.696}, "sites": [["V", "6f", 0.2428, 0, 0.5], ["Ni", "1a", 0, 0, 0], ["Ga", "1b", 0.5, 0.5, 0.5]], "relaxed_in": "r²SCAN", "starting_structure": "a calculated one from the Open Quantum Materials Database"}, "values": {"anisotropy_constant_MJ_per_m3": null, "spin_magnetisation_T": 0.32, "orbital_moments_μB": {"spins along a": {"V": -0.007, "Ni": 0.014}}}, "ground_state": {"method": "r²SCAN", "program": "dft", "energy_above_hull_meV_per_atom": 35, "magnetic_order": "ferromagnetic"}, "notes_on_the_results": {"notes": ["Spin–orbit coupling is added to the collinear state by second variation. In r²SCAN the spin moments within atomic spheres are V 0.33, Ni 0.31 μB.", "The crystal and its order are cubic, so to second order in the coupling no direction is favoured. The fourth-order constant that is left isn't calculated. In a metal it is usually some hundredths of a MJ/m³, but can be much more where an atom has a large orbital moment.", "The remaining notes are on the crystal's structure and ground state.", "DFT often gives a metal weak moments that the real one lacks, so this one's may not be real."]}, "run_times": {"this_property": ["r²SCAN single point with force-theorem magnetic anisotropy (8 atoms, 432 k-points, spin-polarised): 47 s on 4 vCPUs (AMD EPYC)."]}}